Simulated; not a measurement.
{"formula": "Mg5CdO6", "space_group": "C2/m", "property": "point defect", "of": {"defect": "Cd vacancy"}, "method": {"name": "r²SCAN supercell at one k-point, searched from several starting structures in PBEsol, corrected for its size, and set against HSE06's band edges", "program": "VASP 6.6.1, with our DFT code for the band edges and the permittivity, and pydefect 0.10.1 for the correction", "known_error": "This sort of defect wasn't checked systematically, but donors' levels deeper than 0.1 eV were 0.4 eV from measured ones on average, and anion vacancies' 0.6 eV, and localised holes were up to 0.8 eV too deep; formation energies were 0.5 eV off for Schottky and Frenkel pairs, nearly all in halides, and a like calculation of neutral oxygen vacancies was 0.8 eV off."}, "notes": ["Charges from +2 to −2 were calculated, in a supercell of 96 atoms whose images lie 10.6 Å apart. There, at one mean-value k-point, away from Γ, VASP relaxed 29 defect structures with PBEsol, and then, with r²SCAN, the best at each charge that the defect held. A relaxation stops, often at its first step in the second functional, once it is predicted to gain under 4 meV more in the first or 8 meV in the second, and that gain is counted. One that runs out of steps may have up to 50 meV left. The size correction (after Kumagai and Oba) uses a static permittivity of 12.3 to 13.0 by axis.", "At a charge of 0 or above, the vacancy's holes can bond the anions around it in many ways. So further starting structures brought those anions together, or moved one towards the empty site. The most promising new structures, if any, were also relaxed in r²SCAN, and count where it finds them clearly lower. A still lower one isn't ruled out.", "The remaining notes are on the crystal's structure and ground state.", "The gap in r²SCAN is typically 20 to 30% too narrow, by our tests."], "caution": "Some of these results are doubtful; see the notes after them.", "values": {"host_band_gap_eV": 4.55, "stable_charges": [0, -1, -2], "further_charges_may_be_stable": true, "transition_levels": [{"charges": "0/-1", "above_valence_band_eV": null, "below_conduction_band_eV": null}, {"charges": "-1/-2", "above_valence_band_eV": 1.3, "below_conduction_band_eV": 3.25, "kind": "hole localised at the defect"}], "formation_energy_with_fermi_level_at_valence_band_top_eV": {"+2": 4.06, "0": null, "-1": 3.76, "-2": 5.07}, "formation_energy_with_fermi_level_in_mid_gap_eV": 0.51, "growth_for_these_energies": {"favours_the_defect": "most", "chemical_potentials_from_elements_at_0_K_eV": {"Cd": -1.41}, "in_equilibrium_with": ["the phases into which the crystal would decompose, in its place", "O₂ gas at 1000 K and 1 bar", "solid CdO from the Materials Project"]}, "opposite_growth": {"chemical_potentials_from_elements_at_0_K_eV": {"Cd": 0.0}, "in_equilibrium_with": ["the phases into which the crystal would decompose, in its place", "elemental Cd"], "adds_to_formation_energy_eV": 1.41}, "unpaired_electrons": {"-1": 1, "-2": 0}, "capture_of_a_carrier": {"charge_before": -1, "captures": "electron", "zero_phonon_line_eV": 3.25, "relaxation_energy_eV": 1.3, "mean_phonon_energy_meV": 61, "huang_rhys_factor": 21.4, "classical_barrier_to_nonradiative_capture_eV": 0.74, "emission_peak_if_radiative_eV": 1.95, "emission_width_at_300_K_eV": 0.73}}, "structure": {"cell": {"a": 5.284, "b": 9.145, "c": 5.275, "beta": 109.63}, "sites": [["Mg", "2a", 0, 0, 0], ["Mg", "4g", 0, 0.3331, 0], ["Mg", "4h", 0, 0.1675, 0.5], ["Cd", "2d", 0, 0.5, 0.5], ["O", "4i", 0.2371, 0, 0.7657], ["O", "8j", 0.2373, 0.1761, 0.2434]], "relaxed_in": "r²SCAN", "starting_structure": "a calculated one from the Alexandria database"}, "ground_state": {"method": "r²SCAN", "program": "our DFT code", "energy_above_hull_meV_per_atom": 55, "magnetic_order": "none"}, "notes_on_the_results": {"notes": ["Aligned by the mean electrostatic potential, HSE06's valence-band top lies 0.81 eV below r²SCAN's, and its conduction-band bottom 0.11 eV above r²SCAN's, whose gap is 3.63 eV with the supercell's settings. Unless it is said below, a deep level stays put while those edges move, so its depth changes by that edge's shift.", "The level (0/−1) isn't given: a further hole may well be held like the one before it, but this method can't show how deeply. At the level (−1/−2) the hole is localised on a single O (one with 5 Mg neighbours). Its energy is taken from the orbital that it empties, in the distorted cell with that orbital filled, since r²SCAN would spread it out, and moves with the valence-band top from r²SCAN to HSE06. It isn't known whether the defect can turn positive.", "At a charge of −2, its 6 nearest O (at first 2.26 to 2.28 Å away) move about 0.05 Å outwards. At a charge of −1 the defect has the localised hole. 80% of its orbital is on one O. The O's 5 bonds to Mg, of 2.00 to 2.10 Å, lengthen by between 0.10 and 0.23 Å.", "At a charge of +2 it or the atoms near it can rearrange, but the best such structure that was found misses being stable by 0.40 eV where it comes nearest: one O atom nearby moves 2.0 Å, into the empty site, and then has 2 O at 1.49 to 1.53 Å.", "These energies put the crystal 55 meV per atom above its competing phases of other formulas, so it is taken as level with them, which narrows the chemical potentials' range or fixes them.", "At a charge of −1 the defect can capture an electron from the conduction-band bottom, which frees 3.25 eV. The atoms then move, by 1.6 amu^½ Å in mass-weighted distance, and give 1.30 eV to phonons, so the emission peaks at 1.95 eV. Of that relaxation, 0.41 eV is the correction for the cell's size, mostly for the ions' polarisation beyond it. The motion and its forces are only those within the cell. By the forces that set off that motion, the phonons' mean energy is 61 meV, and so the Huang–Rhys factor is 21. That makes the band 0.66 eV wide at half its height in the cold, and 0.73 eV at 300 K. The two states' parabolas cross 0.74 eV up, which is the classical barrier to capture without light. Any error in HSE06's gap passes into these energies. Stiff modes rule the phonons' mean energy, so the Huang–Rhys factor is a lower bound. In our tests in GaN, this method's emission peaks were 0.15 to 0.9 eV too low.", "These further numbers aren't settled. By r²SCAN's own states, at +2, +1, 0 and −2, without the trapped one, (+1/−2) lies 0.30 eV above the valence-band top.", "Whether the perfect crystal traps a hole as deeply isn't known.", "These numbers aren't settled, and are only for information. With the Fermi level at the valence-band top, the formation energy came out at 3.66 eV or less at a charge of 0. A bound isn't a run's energy, but that of the next charge with a weakly bound carrier added.", "With the Fermi level at the valence-band top, the formation energy is 4.15 eV at a charge of +1. By these runs that charge is never stable, and in a larger cell the defect may not keep it.", "O₂ is taken as no richer than at 1000 K and 1 bar, and all else is at 0 K. With the Fermi level less than 2.02 eV below the conduction-band bottom its energy is below zero, so it would form until it had pushed the Fermi level back. No growth is in equilibrium with so unstable a crystal. Its own atoms' chemical potentials are on average 0.05 eV higher than those that are used, and one element's may be many times that, which would shift the formation energies, but not the levels.", "Only the nearest neighbours are listed, so longer bonds may be left out. HSE06 often makes so wide a gap too narrow, by a few tenths of an eV or, in the widest, by over 2 eV, so levels may lie further from one edge or both than is given, and one just inside the true gap may be missed. The edges' error also passes into the formation energies of charged states, and of those with a shallow or localised carrier."]}, "run_times": {"this_property": ["Our DFT code, r²SCAN single point (12 atoms, 100 k-points): 6 s on 4 vCPUs (AMD EPYC).", "Our DFT code, HSE06 single point with band energies (12 atoms, 36 k-points, bands at 1 k-point): 17 s on 16 vCPUs (AMD EPYC).", "Our DFT code, r²SCAN single point with band energies (12 atoms, 180 k-points, bands at 4 k-points): 9 s on 4 vCPUs (AMD EPYC).", "Our DFT code, r²SCAN DFPT Γ-point phonons, permittivity and Born charges with their ground state (12 atoms, 100 k-points, further k-points of its own for the field's response): 24 s on 16 vCPUs (AMD EPYC).", "pydefect, finite-size charge corrections, 28 runs: 2 to 3 s each on 4 vCPUs, summing to 66 s.", "Its runs, timed or not, include those on the perfect crystal, and any on an element, but not those behind its hull of competing phases."]}}